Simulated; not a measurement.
{"formula": "In3ICl2", "space_group": "I4/mmm", "property": "relaxed structure and formation energy", "method": {"name": "r²SCAN+rVV10", "program": "our DFT code"}, "notes": ["A learned potential took the relaxation's first steps, and DFT finished it. No distortion of lower symmetry was looked for, except any that an order of spins or orbitals brings, so the crystal may be unstable against one.", "The values with spin–orbit coupling rest on a further run, with no atom moved. All the others leave it out. In our tests on six compounds, our DFT code and VASP differed by 0.01 eV per atom on average in the coupling's effect on the formation energy.", "The hull is built from a list of measured and predicted phases of these elements, in the same method. Most of those were relaxed by a learned potential and then loosely by DFT, which in a few left the potential's cell as it was.", "A label such as In1 counts that element's sites, in the structure's order.", "The formation energy is relative to fcc In, solid I₂ and Cl₂ molecules.", "Our list of phases has no other structure of this formula, so none was compared."], "caution": "Some of these results are doubtful; see the notes after them.", "values": {"formation_energy_eV_per_atom": -0.731, "energy_above_hull_meV_per_atom": 116, "cohesive_energy_eV_per_atom": 2.73, "band_gap_eV": 0.66, "gap_is_direct": true, "least_direct_gap_eV": 0.66, "density_g_per_cm3": 4.31, "volume_Å3_per_atom": 34.83, "magnetic_order": "none", "formation_energy_with_spin_orbit_eV_per_atom": -0.72, "band_gap_with_spin_orbit_eV": 0.63, "least_direct_gap_with_spin_orbit_eV": 0.63, "dimensions_of_bonding": 3, "is_polar": false, "nearest_neighbours_Å": {"In–Cl": 3.12, "In–I": 3.28}, "neighbours": {"In1": "2 Cl at 3.17 Å and 4 I at 3.28 Å", "In2": "5 Cl (1 at 3.12 and 4 at 3.29 Å) and 1 I at 3.40 Å [InCl₅I octahedron, angles 86 to 94°]", "I": "6 In (4 at 3.28 and 2 at 3.40 Å)", "Cl": "6 In (1 at 3.12, 1 at 3.17 and 4 at 3.29 Å)"}, "lowest_mixture_of_other_formulas": [{"formula": "In7Cl9", "space_group": "Pa-3", "share_of_atoms": 0.593, "formation_energy_eV_per_atom": -1.137, "structure_is_from": "the Materials Project"}, {"formula": "InI", "space_group": "Cmcm", "share_of_atoms": 0.333, "formation_energy_eV_per_atom": -0.522, "structure_is_from": "the Materials Project"}, {"formula": "In", "share_of_atoms": 0.074}], "energy_above_that_mixture_meV_per_atom": 116}, "structure": {"cell": {"a": 4.643, "c": 19.39}, "sites": [["In", "2a", 0, 0, 0], ["In", "4e", 0, 0, 0.3246], ["I", "2b", 0, 0, 0.5], ["Cl", "4e", 0, 0, 0.1634]], "relaxed_in": "r²SCAN+rVV10", "before_relaxation": {"source": "a calculated one from the Alexandria database", "space_group": "I4/mmm", "cell": {"a": 4.915, "c": 19.529}, "sites": [["In", "2a", 0, 0, 0], ["In", "4e", 0, 0, 0.3233], ["I", "2b", 0, 0, 0.5], ["Cl", "4e", 0, 0, 0.1672]]}}, "notes_on_the_results": {"notes": ["With a gap as narrow as this crystal's, r²SCAN+rVV10 can put the wrong valley lowest, as it does in Ge.", "Through its 4 I and 2 Cl, In1 shares edges with 12 In, and corners with 6 In (In–Cl/I–In 180°). Through its 1 I and 5 Cl, In2 shares edges with 12 In, and corners with 6 In (In–Cl/I–In 172 to 180°).", "No moments survive from a start with parallel spins.", "The band gap is direct, at the zone-boundary point k = (0.5, 0, 0.5). Here k is in the reciprocal axes of the conventional cell.", "At its size, the gap in r²SCAN+rVV10 is typically 20 to 40% too narrow, by our tests, and can be under half the real one."], "on_the_method": {"known_error": "On compounds with a large volume per atom in our tests, it missed measured formation enthalpies by 0.06 eV per atom and volumes by 1.7% on average. Its competing phases and elements may have used any of our builds. Put on one zero, their energies agreed within 0.13 meV per atom in nine of ten, but about one magnetic run in fifty ended in another state."}}, "run_times": {"relaxation_and_ground_state": ["The learned potential PET-MAD, first guess at the structure, which DFT may not use (6 atoms): 12 s on 4 vCPUs (Intel Xeon).", "Our DFT code, r²SCAN+rVV10 single point, 2 runs (6 atoms): 8 s (64 k-points) and 15 s (75 k-points, spin-polarised) on 4 vCPUs (Intel Xeon).", "Our DFT code, r²SCAN+rVV10 relaxation (6 atoms, 75 k-points, 7 steps): 18 s on 4 vCPUs (Intel Xeon).", "Our DFT code, r²SCAN+rVV10 relaxation (6 atoms, 243 k-points, 4 steps): 9 s on 16 vCPUs (Intel Xeon).", "Our DFT code, r²SCAN+rVV10 single point with band energies, 2 runs (6 atoms, 100 k-points): 11 s (bands at 5 k-points) and 23 s (bands at 61 k-points) on 4 vCPUs (Intel Xeon).", "Our DFT code, r²SCAN+rVV10+SOC single point with band energies (6 atoms, 64 k-points, bands at 8 k-points): 17 s on 4 vCPUs (Intel Xeon).", "Together these used 9.3 vCPU-minutes."]}}